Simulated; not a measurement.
{"material": "amorphous B₅₅C₃₃N₁₂ at 3.109 g/cm³", "family": "covalent amorphous films", "design": {"base": "B", "second": "C", "second_percent": 33, "third": "N", "third_percent": 12, "fourth": null, "fourth_percent": 0, "packing": 103}, "nominal_atomic_percent": {"B": 55.0, "C": 33.0, "N": 12.0}, "method": "Learned potentials (NEPs) cooled 6 melts of about 100 atoms (starting temperature 3900 to 4600 K) at 9.7 to 150 K/ps, at the design's density. Of several coolings of each, the amorphous one of lowest energy was annealed by the learned potential PET-MAD. The amorphous ones were 6 from NEP89. r²SCAN+rVV10 then relaxed each glass's atoms at 0 K. Springs hindered gas molecules from forming while it was hot, and where there is Si they also hinder any O from bonding to C or H. The density is an input. So fast a quench leaves far more dangling bonds than a real film has, and the composition may really crystallise or unmix. VASP then calculated the cells in r²SCAN+rVV10 at one k-point, without spin. A cell counts as relaxed if no force is over 0.15 eV/Å. A learned potential proposes how the ions follow a strain or a field, and directions in which it slides are pinned. That can leave one cell's modulus a fifth too high. The moduli are Voigt's averages, an upper bound. Neighbours are counted within 0.4 Å of the sum of their covalent radii but not across four-membered rings, and their means are over the atoms other than hydrogen. The mean bond length averages each kind of bond's median, and leaves out bonds to hydrogen. The formation energy is from the elements' crystals and molecules, whose runs had their own cutoff and k-meshes, with no correction. The electrons' responses are plain r²SCAN's. ε∞ and the Born charges are from our DFT code, by perturbation theory on a 6×6×6 mesh, and the ions' part of κ from its r²SCAN+rVV10 forces at one k-point, all with the cells as VASP had relaxed them. VASP's spectrum, of independent electrons on a 2×2×2 mesh, serves only to test each cell's gap and ε∞. No index is given.", "check_against_measurements": {"summary": "Against measurements on deposited films, at their measured densities, this method's mean error, and its root-mean-square error in a change, were: Young's modulus 15% high and 31% (9 cases, and 4 with no value); index 31% high and 76% (10 cases, and 7 with no value); dielectric constant κ 4% low and 23% (13 cases, and 1 with no value). Over amorphous materials of all sorts, they were 1% high and 2% for 50 bond lengths, and 1% high and 13% for 53 coordination numbers. The index did no better than predicting no change. No formation energy or thermal conductivity was compared. Those cases had ε∞, the Born charges and the forces from VASP, so κ with our DFT code's hasn't been compared with measurements.", "properties": {"Young's modulus": {"bar": "missed, with an error in a change of 31%, against a bar of 22% and 143% for predicting no change", "least_change_taken_as_resolved": "37%"}, "dielectric constant κ": {"bar": "missed, with an error in a change of 23%, against a bar of 15% and 40% for predicting no change", "least_change_taken_as_resolved": "27%"}, "mean bond length": {"bar": "missed, with an error in a change of 2.7% among films, against a bar of 2% and 22% for predicting no change", "least_change_taken_as_resolved": "4%"}, "mean coordination number": {"bar": "missed, with an error in a change of 13% (15% among films), against a bar of 10% and 69% for predicting no change", "least_change_taken_as_resolved": "17%"}}, "failed": {"refractive index": "an error in a change of 76%, against a bar of 3.5% and 18% for predicting no change"}}, "density_g_per_cm3": {"mean": 3.109, "standard_error": 0.0, "cells": 6}, "youngs_modulus_gpa": {"mean": 583.75, "standard_error": 4.794, "cells": 6}, "static_dielectric_constant": {"mean": 14.926, "standard_error": 0.595, "cells": 2}, "mean_coordination": {"mean": 4.483, "standard_error": 0.02, "cells": 6}, "mean_bond_length_angstrom": {"mean": 1.613, "standard_error": 0.003, "cells": 6}, "formation_energy_ev_per_atom": {"mean": 0.166, "standard_error": 0.009, "cells": 6}, "pressure_gpa": {"mean": 28.934, "standard_error": 1.284, "cells": 6}, "reuss_lower_bound_on_youngs_modulus_gpa": 566.209, "neighbours": {"B": {"B": {"number": 1.909, "median_distance_angstrom": 1.779}, "C": {"number": 1.97, "median_distance_angstrom": 1.59}, "N": {"number": 0.809, "median_distance_angstrom": 1.517}}, "C": {"B": {"number": 3.283, "median_distance_angstrom": 1.59}, "C": {"number": 1.0, "median_distance_angstrom": 1.507}, "N": {"number": 0.071, "median_distance_angstrom": 1.484}}, "N": {"B": {"number": 3.708, "median_distance_angstrom": 1.517}, "C": {"number": 0.194, "median_distance_angstrom": 1.484}}}, "notes_on_the_results": {"remarks": ["Cell 2 gave no ions' response. The learned potential, which proposes the ions' moves, kept sliding into other minima.", "Cell 3 gave no response to a field. Its gap in r²SCAN is under 0.25 eV on the spectrum's mesh. Defect levels often inflate such a cell's ε∞, so it has no ε∞ or κ.", "HSE06's highest filled and lowest empty levels at Γ, which may be a defect's, lie 1.55, 1.29, 1.11, 1.62 eV apart in the cells. It puts the six levels on each side of the gap 0.67 eV further apart, on average, than r²SCAN does."]}, "run_times": ["melt and quenches on learned NEPs in LAMMPS, and an anneal on PET-MAD-S 1.6, 6 runs (98 to 102 atoms): 6,152 to 7,848 s each on 4 vCPUs (AMD EPYC).", "r²SCAN response to a field in our DFT code, 3 runs (98 to 102 atoms): 38 to 41 s each on one H100.", "r²SCAN+rVV10 force constants in our DFT code, along moves proposed by the learned potential PET-MAD-S 1.6, 2 runs (98 to 102 atoms): 352 to 573 s each on 8 vCPUs (AMD EPYC, Intel Xeon).", "r²SCAN+rVV10 force constants in our DFT code, with no result: 322 s on 8 vCPUs (Intel Xeon)."]}